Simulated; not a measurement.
{"formula": "C8H5F", "space_group": "P2_1", "property": "band gap", "method": {"name": "HSE06, without phonons or spin–orbit coupling, but for the values that name the coupling", "program": "dft", "known_error": "In our tests on crystals of molecules or rare-gas atoms, HSE06's gap was 2 to 4.6 eV narrower than our G₀W₀'s and 3.8 narrower than one measured band gap, though 0.3 above one edge of absorption."}, "notes": ["HSE06's band edges were sought on its k-mesh, at points where the ground state's bands lie at or near their edges, and where its own levels pointed to a narrower gap. So a place that symmetry doesn't fix is usually taken from those bands, and is only rough.", "Coordinates of k are in the reciprocal axes of the conventional cell."], "structure": {"cell": {"a": 6.962, "b": 5.862, "c": 7.206, "beta": 104.1}, "sites": [["C", "2a", -0.0068, 0, 0.3496], ["C", "2a", 0.1112, 0.8675, 0.3128], ["C", "2a", 0.1859, 0.5032, 0.1805], ["C", "2a", 0.2493, 0.7111, 0.2702], ["C", "2a", 0.3139, 0.3473, 0.132], ["C", "2a", 0.4155, 0.1025, 0.7335], ["C", "2a", 0.4535, 0.7573, 0.3137], ["C", "2a", 0.4851, 0.8988, 0.825], ["H", "2a", 0.1048, 0.6231, 0.6155], ["H", "2a", 0.2552, 0.1906, 0.0613], ["H", "2a", 0.2591, 0.1418, 0.6999], ["H", "2a", 0.3834, 0.7792, 0.8654], ["H", "2a", 0.5057, 0.9168, 0.3843], ["F", "2a", 0.009, 0.9551, 0.8608]], "relaxed_in": "r²SCAN+rVV10", "starting_structure": "a measured one from the Crystallography Open Database"}, "values": {"band_gap_eV": 4.52, "gap_type": "indirect", "valence_top_at": "zone-boundary point k = (0.5, 0, 0)", "conduction_bottom_at": "zone-boundary point k = (0.5, 0, −0.5)", "least_direct_gap_eV": 4.59, "least_direct_gap_at": "near k = (0.27, 0, 0.37)", "band_gap_with_spin_orbit_eV": 4.52}, "ground_state": {"method": "r²SCAN+rVV10", "program": "dft", "energy_above_hull_meV_per_atom": 354, "band_gap_eV": 3.76, "magnetic_order": "none"}, "notes_on_the_results": {"notes": ["Spin–orbit coupling doesn't change the gap in r²SCAN on this structure, and so is taken not to change HSE06's.", "The remaining notes are on the crystal's structure and ground state.", "Its volume ends 6% smaller than in the measured structure from which it began. The calculation leaves out thermal and zero-point expansion."]}, "run_times": {"this_property": ["HSE06 single point with band energies (28 atoms, 24 k-points, bands at 5 k-points): 15 s on 16 vCPUs (AMD EPYC).", "r²SCAN single point (28 atoms, 36 k-points): 6 s on 4 vCPUs (AMD EPYC).", "r²SCAN single point (28 atoms, 150 k-points): 11 s on 16 vCPUs (AMD EPYC).", "r²SCAN single point with band energies, 2 runs (28 atoms, 36 k-points): 6 s (bands at 30 k-points) and 11 s (bands at 101 k-points) on 16 vCPUs (AMD EPYC).", "r²SCAN single point with band energies (28 atoms, 36 k-points, bands at 10 k-points): 13 s on 4 vCPUs (Intel Xeon).", "r²SCAN+SOC single point with band energies (28 atoms, 36 k-points, with a search for the band edges over many further k-points): 47 s on 16 vCPUs (AMD EPYC).", "Together these used 25 vCPU-minutes.", "Of these, the runs added for a study of the band edges with spin–orbit coupling (methods run: r²SCAN, r²SCAN+SOC) used 21 vCPU-minutes.", "A calculation may also rest on runs that weren't added for it."]}}